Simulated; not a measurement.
{"about": "The threshold displacement energy is the least kinetic energy that one atom of a crystal has to be given for a defect to be left behind. It decides which ions and electrons damage the crystal in plasma etching, ion implantation and electron microscopy, and it depends strongly on the direction of the kick.", "case": "Ge, bonded to 4 Si, in SiGe (zinc blende structure), kicked in one direction (random direction 3, along [0.32 −0.48 1], 26° from pointing at a bonded neighbour)", "series": ["Displacing Ge, bonded to 4 Si, in SiGe (zinc blende structure), as the kick's direction (indexed in cubic axes) changes", "Displacing an atom X, bonded to 4 A, in crystals AX of the zinc blende structure, with the kick's direction fixed (random direction 3, along [0.32 −0.48 1], 26° from pointing at a bonded neighbour), as the crystal changes"], "method": "Born–Oppenheimer molecular dynamics in r²SCAN, in VASP (plane waves to 300 eV, the PAW files Si, Ge, one mean-value k-point, no spin, and Gaussian smearing of 0.1 eV), in a cell of 144 atoms at the lattice constants of r²SCAN. One atom of the relaxed crystal is given the kick, and our own velocity Verlet integrator moves the atoms on VASP's forces. Friction on the half of the atoms that lie farthest from the kick stands in for the rest of the crystal. A trajectory ends once every atom is back on a site of its own element, though not necessarily its first one, or once the damage has stopped changing. What is left is then relaxed, and counts as damage if an atom is still out of place and the cell lies over 0.5 eV above the perfect one. The kick is raised in strides of 20%, or more while no atom gets far, and the first stride that leaves damage is halved. Where an atom first went over 1.8 bonds and came back, at under two thirds of the threshold, the kicks 9.5% on either side are tried too. This ordered crystal stands in for the alloy in chips, which is random.", "limits": "The nuclei are classical and start at rest, with no thermal or zero-point motion, which would blur the threshold. The electrons stay in their lowest state without spin, so excited states and doping play no part. The cell as a whole is neutral, though a vacancy and an interstitial in it can take opposite charges. Damage counts as lasting if it's still there at the end, however small the barrier to its healing, so much of it may not survive at room temperature. A stronger kick doesn't always leave more damage, and a narrow window of damage can be missed between the kicks that were tried, or below them.", "tests_of_the_method": "The cell's size, the friction and the rules for ending a trajectory were tested without DFT, on 180 thresholds in eight classical models of Si, diamond, SiC, GaN, CdTe, quartz and MgO, against longer runs in cells of about 4,000 atoms with no friction, and with the damage relaxed in both. Of the thresholds for any damage, 60% were the same and 86% within 20%, but 8% differed by over a factor of 1.5, and those for a vacancy and an interstitial did about as well. In the same models a search in steps of 9.5% found a lower window of damage in a tenth of the cases, a median 30% lower. The PAW files' errors at short range are from two free atoms' energy in r²SCAN, in VASP at 400 eV, less that with all electrons, in PySCF. Of 24 relaxed vacancy–interstitial pairs that were drawn at random (in Al2O3, AlN, GaAs, Ge, MgO, Si3N4, SiC, SiGe, SiO2), and run for 0.5 ps at about 250 K, 24 lasted. ", "lab_check": "In tetrahedral semiconductors this method passed its check against measurements. It sets r²SCAN's least threshold for a vacancy and an interstitial, over 10 to 16 directions, against one study's least threshold for each atom, as measured by irradiation with electrons: Si in Si, 10.4 against 12.9 eV (−19%, Loferski and Rappaport, Phys. Rev. 111, 432 (1958)); Ge in Ge, 9.52 against 14.5 eV (−34%, Loferski and Rappaport, Phys. Rev. 111, 432 (1958)); C in diamond, 31.1 against 35 eV (−11%, Phys. Rev. B 14, 3690 (1976)); C in SiC (3C), 18 against 21 eV (−14%, Limoge, C. R. Physique 9, 370 (2008)); As in GaAs, 10.4 against 10 eV (+4%, Barry et al., IEEE Trans. Nucl. Sci. 37, 1726 (1990)); P in InP, 10.4 against 8 eV (+30%, Massarani and Bourgoin, Phys. Rev. B 34, 2470 (1986)); Ga in GaN, 23.7 against 19 eV (+25%, IEEE Trans. Nucl. Sci. (2002)). The median error is 19%, against a pass mark of 25%. Of the 13 pairs whose measured values differ by a factor of 1.5 or more, 11 are in the right order, against a mark of 80%, and the error in their log ratios is 32% of those ratios' size, against a mark of 50%. Our rule for an empty site was changed after InP's first results had been seen. That is 7 of the 14 atoms that were planned, and the rest were left out for their cost and their little use in chips. Indium in InP wasn't among them, as its two measurements disagree (3 to 4 eV, and 6.7), but our 10.4 eV is at least 55% over both, and with 6.7 the pairs' order would just miss its mark. Our damage may be among any element and has to last only a picosecond or less, whereas a measurement is put down to one element, and sees only defects that last far longer.", "crystal_in_r²SCAN": {"name": "SiGe (zinc blende structure)", "axes_in_which_directions_are_indexed_Å": {"a": [5.553, 0.0, 0.0], "b": [0.0, 5.553, 0.0], "c": [0.0, 0.0, 5.553]}, "volume_per_atom_Å³": 21.41, "masses_Da": {"Si": 28.08, "Ge": 72.63}, "shortest_distance_between_the_supercell's_images_Å": 16.2, "the_struck_atom's_bonds_Å": {"Si": [2.4, 2.4, 2.4, 2.4]}, "the_struck_atom's_Bader_charge": -0.37, "mean_Bader_charges": {"Si": 0.37, "Ge": -0.37}}, "direction": {"name": "random direction 3, along [0.32 −0.48 1], 26° from pointing at a bonded neighbour", "unit_vector": [0.275, -0.418, 0.866], "atoms_near_its_line": [{"element": "Si", "ahead_Å": 0.24, "aside_Å": 2.39}, {"element": "Si", "ahead_Å": 2.16, "aside_Å": 1.05}, {"element": "Ge", "ahead_Å": 3.17, "aside_Å": 2.32}, {"element": "Ge", "ahead_Å": 3.56, "aside_Å": 1.65}]}, "threshold_displacement_energy_in_r²SCAN": {"for_any_lasting_damage": {"eV": 16.4, "between_eV": [15.7, 17.2]}, "for_a_vacancy_and_an_interstitial": {"eV": 16.4, "between_eV": [15.7, 17.2]}, "about": "Each is the middle of the two kicks that it lies between. The second needs an empty site: one that is left over when as many sites as possible are each given an atom of their own, within 0.8 of their shortest bond, or 0.65 for an atom of another element that has a nearer site. The second is usually sought up to three times the first, or 153 eV. The first also counts switched bonds and swapped atoms, if they cost over 0.5 eV. Either counts damage among any of the crystal's elements, and not only the struck one."}, "kicks_tried_in_r²SCAN": [{"kick_eV": 6.91, "outcome": "no damage: the crystal healed", "farthest_move_of_the_struck_atom_Å": 1.34, "most_kinetic_energy_of_another_atom_eV": 2.3, "fs": 206, "steps": 53, "drift_in_energy_as_percent_of_the_kick": 0.2}, {"kick_eV": 8.29, "outcome": "no damage: the crystal healed", "farthest_move_of_the_struck_atom_Å": 1.61, "most_kinetic_energy_of_another_atom_eV": 2.8, "fs": 341, "steps": 84, "drift_in_energy_as_percent_of_the_kick": 0.1}, {"kick_eV": 9.95, "outcome": "no damage: the crystal healed", "farthest_move_of_the_struck_atom_Å": 2.02, "most_kinetic_energy_of_another_atom_eV": 3.4, "fs": 389, "steps": 98, "drift_in_energy_as_percent_of_the_kick": 0.0}, {"kick_eV": 11.9, "outcome": "no damage: the crystal healed", "farthest_move_of_the_struck_atom_Å": 2.56, "most_kinetic_energy_of_another_atom_eV": 4.1, "fs": 468, "steps": 115, "drift_in_energy_as_percent_of_the_kick": 0.0}, {"kick_eV": 14.3, "outcome": "no damage: the crystal healed", "farthest_move_of_the_struck_atom_Å": 3.13, "most_kinetic_energy_of_another_atom_eV": 4.9, "fs": 345, "steps": 94, "drift_in_energy_as_percent_of_the_kick": -0.1}, {"kick_eV": 15.7, "outcome": "no damage: the crystal healed", "farthest_move_of_the_struck_atom_Å": 3.34, "most_kinetic_energy_of_another_atom_eV": 5.4, "fs": 332, "steps": 100, "drift_in_energy_as_percent_of_the_kick": -0.2}, {"kick_eV": 17.2, "outcome": "damage (empty sites: 1 Si; atoms between sites or sharing one: 1 Si)", "farthest_move_of_the_struck_atom_Å": 3.51, "most_kinetic_energy_of_another_atom_eV": 5.9, "stored_energy_eV": 7.02, "fs": 1031, "steps": 229, "drift_in_energy_as_percent_of_the_kick": 0.1}], "course_of_the_weakest_damaging_kick_in_r²SCAN": {"kick_eV": 17.2, "columns": ["fs", "the struck atom's distance from its site, Å", "its kinetic energy, eV", "the cell's potential energy, eV"], "rows": [[6.35, 0.42, 15.78, 1.37], [8.08, 0.53, 14.83, 2.23], [11.75, 0.75, 12.17, 4.24], [18.13, 1.08, 7.88, 5.25], [27.59, 1.45, 5.49, 5.4], [40.4, 1.89, 4.22, 7.13], [59.49, 2.47, 3.05, 10.41], [92.0, 3.19, 1.26, 13.35], [131.75, 3.51, 0.18, 14.95], [201.3, 2.85, 1.53, 12.07], [295.7, 1.69, 0.4, 11.33], [444.75, 0.11, 0.75, 10.92], [668.33, 0.15, 0.57, 10.1], [996.23, 0.26, 0.04, 9.1]], "highest_potential_energy": {"eV": 14.96, "as_percent_of_the_kick": 87, "fs": 136.7, "the_struck_atom's_distance_from_its_site_Å": 3.51}, "most_kinetic_energy_of_another_atom": {"element": "Si", "eV": 5.91, "fs": 25.8}, "closest_approaches_Å": {"Ge–Ge": 2.03, "Ge–Si": 1.82, "Si–Si": 2.28}, "error_of_the_PAW_files_for_two_free_atoms_that_close_as_percent_of_the_kick": {"Ge–Ge": 0.0, "Ge–Si": 0.3}}, "what_it_leaves_in_r²SCAN": {"kick_eV": 17.2, "the_struck_atom_ends": "on its own site, 0.3 Å from its start", "empty_sites": [{"element": "Si", "from_the_struck_atom's_site_Å": 2.4}], "atoms_out_of_place": 1, "those_atoms": [{"atom": "another Si (number 126)", "moved_Å": 4.7, "nearest_site": "Ge", "from_that_site_Å": 2.35, "from_the_nearest_empty_site_or_its_periodic_image_Å": 4.7, "neighbours_Å": [["Ge", 2.5], ["Ge", 2.52], ["Ge", 2.52], ["Ge", 2.62]]}], "atoms_that_took_a_like_atom's_site": 0, "stored_energy_eV": 7.02, "stored_as_percent_of_the_kick": 41}, "energies_by_method": {"about": "Single points in VASP, without spin, on the r²SCAN structures from the kick of 17.2 eV, each less the perfect cell's energy in the same method. They show how far the methods agree on the energies behind the threshold, and aren't thresholds themselves.", "potential_energy_of_its_highest_frame": {"r²SCAN": {"eV": 14.96}, "PBEsol": {"eV": 12.43, "percent_over_r²SCAN": -16.9}, "RPBE": {"eV": 13.14, "percent_over_r²SCAN": -12.1}, "HSE06": {"eV": 15.46, "percent_over_r²SCAN": 3.4}, "with_other_settings": {"r²SCAN on four k-points": {"eV": 14.92, "percent_over_r²SCAN": -0.3}, "r²SCAN at 500 eV, with the PAW files Si_GW, Ge_d_GW": {"eV": 14.91, "percent_over_r²SCAN": -0.3}}, "the_methods_agree_on_its_sign": true}, "energy_stored_in_the_relaxed_damage": {"r²SCAN": {"eV": 7.02}, "PBEsol": {"eV": 5.49, "percent_over_r²SCAN": -21.7}, "RPBE": {"eV": 5.65, "percent_over_r²SCAN": -19.6}, "HSE06": {"eV": 7.22, "percent_over_r²SCAN": 2.8}, "with_other_settings": {"r²SCAN on four k-points": {"eV": 7.07, "percent_over_r²SCAN": 0.8}, "r²SCAN at 500 eV, with the PAW files Si_GW, Ge_d_GW": {"eV": 7.01, "percent_over_r²SCAN": -0.1}}, "the_methods_agree_on_its_sign": true}, "spin": "In r²SCAN, a start from parallel moments on the atoms around the damage finds no lower state with spin."}, "projectiles_from_r²SCAN's_threshold_for_any_damage": {"about": "The least energy with which each could hand a free atom of this element 16.4 eV, in one head-on collision. These aren't a real ion's thresholds: it loses energy on its way in and pushes on several atoms at once, but in a compound can hand on more by way of another element's atom.", "ions_eV": {"H": 304.0, "He": 82.8, "B": 36.4, "F": 24.9, "Ar": 17.9, "As": 16.4, "Xe": 17.9}, "electron_keV": 392.0}, "further_tests": ["In one r²SCAN trajectory at about 240 K, the relaxed damage from the kick of 17.2 eV was still there after 0.5 ps."], "structures": {"about": "Lengths are in Å, positions are Cartesian, and atoms are counted from 0.", "primitive_cell": {"symbols": ["Si", "Ge"], "cell": [[0.0, 2.7765, 2.7765], [2.7765, 0.0, 2.7765], [2.7765, 2.7765, 0.0]], "positions": [[5.5531, 2.7765, 2.7765], [1.3883, 1.3883, 1.3883]]}, "struck_atom_of_the_primitive_cell": 1, "supercell_in_primitive_vectors": [[-5, 2, 2], [-2, 5, -1], [2, 1, -5]], "struck_atom_of_the_supercell": {"number": 1, "starts_at": [15.271, -9.718, -1.388]}, "supercell_after_the_kick_of_17.2_eV": {"symbols": ["Si", "Ge", "Si", "Ge", "Si", "Ge", "Si", "Ge", "Si", "Ge", "Si", "Ge", "Si", "Ge", "Si", "Ge", "Si", "Ge", "Si", "Ge", "Si", "Ge", "Si", "Ge", "Si", "Ge", "Si", "Ge", "Si", "Ge", "Si", "Ge", "Si", "Ge", "Si", "Ge", "Si", "Ge", "Si", "Ge", "Si", "Ge", "Si", "Ge", "Si", "Ge", "Si", "Ge", "Si", "Ge", "Si", "Ge", "Si", "Ge", "Si", "Ge", "Si", "Ge", "Si", "Ge", "Si", "Ge", "Si", "Ge", "Si", "Ge", "Si", "Ge", "Si", "Ge", "Si", "Ge", "Si", "Ge", "Si", "Ge", "Si", "Ge", "Si", "Ge", "Si", "Ge", "Si", "Ge", "Si", "Ge", "Si", "Ge", "Si", "Ge", "Si", "Ge", "Si", "Ge", "Si", "Ge", "Si", "Ge", "Si", "Ge", "Si", "Ge", "Si", "Ge", "Si", "Ge", "Si", "Ge", "Si", "Ge", "Si", "Ge", "Si", "Ge", "Si", "Ge", "Si", "Ge", "Si", "Ge", "Si", "Ge", "Si", "Ge", "Si", "Ge", "Si", "Ge", "Si", "Ge", "Si", "Ge", "Si", "Ge", "Si", "Ge", "Si", "Ge", "Si", "Ge", "Si", "Ge", "Si", "Ge"], "cell": [[11.1062, -8.3296, -8.3296], [11.1062, -8.3296, 8.3296], [-11.1062, -8.3296, 8.3296]], "positions": [[19.31, -8.39, 0.04], [15.56, -9.83, -1.28], [19.3, -11.01, 2.69], [15.59, -12.33, 1.22], [19.43, -13.88, 5.59], [15.26, -15.31, 4.21], [22.19, -11.1, 5.54], [17.94, -12.41, 4.25], [19.45, -16.67, 8.34], [15.26, -18.06, 6.95], [13.89, -5.56, -2.78], [9.79, -7.0, -4.11], [14.01, -8.4, -0.02], [9.73, -9.74, -1.36], [16.66, -5.56, 0.0], [12.57, -6.97, -1.36], [14.0, -11.15, 2.7], [9.74, -12.49, 1.39], [16.69, -8.32, 2.78], [12.56, -9.73, 1.38], [13.87, -13.89, 5.56], [9.72, -15.26, 4.15], [16.56, -11.0, 5.63], [12.55, -12.48, 4.12], [19.44, -8.31, 5.56], [15.24, -9.67, 4.14], [13.88, -16.65, 8.33], [9.63, -18.03, 6.92], [16.66, -13.87, 8.34], [12.47, -15.28, 6.94], [19.44, -11.1, 8.34], [15.24, -12.5, 6.97], [13.88, -19.43, 11.1], [9.73, -20.72, 9.62], [11.13, -5.58, 0.0], [6.93, -6.96, -1.37], [8.34, -11.11, 2.77], [4.16, -12.49, 1.38], [11.14, -8.35, 2.76], [6.94, -9.73, 1.39], [13.87, -5.55, 2.78], [9.74, -6.95, 1.39], [8.33, -13.88, 5.55], [4.17, -15.26, 4.15], [11.14, -11.11, 5.53], [6.95, -12.49, 4.16], [13.86, -8.31, 5.56], [9.74, -9.72, 4.16], [16.66, -5.54, 5.56], [12.48, -6.93, 4.17], [11.08, -13.9, 8.33], [6.94, -15.27, 6.93], [13.85, -11.1, 8.35], [9.73, -12.49, 6.92], [16.65, -8.32, 8.34], [12.48, -9.71, 6.94], [11.07, -16.65, 11.1], [6.58, -18.17, 9.53], [13.88, -13.88, 11.1], [9.66, -15.3, 9.7], [5.55, -8.34, 2.76], [1.39, -9.69, 1.39], [8.33, -5.56, 2.77], [4.16, -6.94, 1.39], [11.07, -2.78, 2.79], [6.95, -4.16, 1.4], [5.54, -11.12, 5.54], [1.39, -12.48, 4.17], [8.33, -8.33, 5.54], [4.16, -9.72, 4.16], [11.07, -5.54, 5.55], [6.94, -6.96, 4.14], [8.34, -11.12, 8.32], [4.16, -12.5, 6.95], [11.08, -8.32, 8.32], [6.95, -9.74, 6.92], [13.88, -5.54, 8.33], [9.67, -6.92, 6.95], [8.33, -13.88, 11.11], [4.17, -15.27, 9.74], [11.13, -11.11, 11.13], [6.95, -12.5, 9.71], [13.88, -8.33, 11.11], [9.74, -9.74, 9.72], [11.14, -13.87, 13.9], [6.94, -15.26, 12.51], [5.55, -2.77, 2.79], [1.37, -4.18, 1.39], [8.33, 0.0, 2.77], [4.16, -1.39, 1.39], [2.76, -8.34, 5.54], [-1.43, -9.72, 4.14], [5.58, -5.56, 5.54], [1.37, -6.94, 4.16], [8.21, -2.81, 5.62], [4.17, -4.19, 4.17], [2.75, -11.12, 8.32], [-1.37, -12.49, 6.96], [5.46, -8.41, 8.24], [1.37, -9.71, 6.93], [8.19, -5.46, 8.23], [4.13, -6.92, 6.9], [11.14, -2.68, 8.24], [6.58, -3.99, 7.06], [5.55, -11.11, 11.1], [1.36, -12.5, 9.73], [8.33, -8.37, 11.1], [4.13, -9.74, 9.73], [11.12, -5.53, 11.08], [6.84, -7.03, 9.64], [8.34, -11.11, 13.89], [4.16, -12.5, 12.49], [11.2, -8.4, 13.95], [6.93, -9.73, 12.51], [8.34, -13.88, 16.66], [4.16, -15.26, 15.27], [5.55, 2.79, 2.77], [1.39, 1.38, 1.37], [2.9, -2.76, 5.63], [-1.37, -4.17, 4.17], [5.53, 0.01, 5.54], [1.46, -1.42, 4.2], [0.03, -8.31, 8.34], [-4.15, -9.69, 6.97], [2.89, -5.48, 8.37], [-1.37, -6.93, 6.95], [8.24, -5.49, 11.06], [1.46, -4.16, 6.96], [2.76, -8.33, 11.11], [-1.38, -9.7, 9.72], [5.46, -5.56, 11.11], [1.44, -6.9, 9.7], [2.78, -11.1, 13.87], [-1.45, -12.48, 12.52], [5.55, -8.35, 13.91], [1.36, -9.72, 12.5], [5.55, -11.11, 16.66], [1.39, -12.5, 15.25], [0.04, -2.79, 8.34], [-4.16, -4.16, 6.94], [0.03, -5.55, 11.1], [-4.16, -6.93, 9.72], [-0.04, -8.33, 13.88], [-4.17, -9.7, 12.5]]}}, "run_times": ["r²SCAN relaxation of the crystal's own cell in VASP (2 atoms): 33 s on 16 vCPUs (AMD EPYC).", "r²SCAN relaxation in VASP (144 atoms): 229 s on 32 vCPUs (AMD EPYC).", "a leg of a r²SCAN trajectory in VASP, 11 runs (144 atoms): 452 to 3,653 s each on 32 vCPUs (AMD EPYC, Intel Xeon).", "r²SCAN relaxation after a trajectory, in VASP (144 atoms): 426 s on 32 vCPUs (AMD EPYC).", "single points in VASP (r²SCAN, PBEsol, RPBE), 3 runs (144 atoms): 121 to 156 s each on 32 vCPUs (AMD EPYC, Intel Xeon).", "single point in VASP (r²SCAN), 7 runs (144 atoms): 133 to 572 s each on 32 vCPUs (AMD EPYC, Intel Xeon).", "single points in VASP (r²SCAN, HSE06), 3 runs (144 atoms): 1,211 to 1,612 s each on 32 vCPUs (AMD EPYC, Intel Xeon).", "r²SCAN single point in VASP, with Bader's charges by critic2 (144 atoms): 173 s on 32 vCPUs (AMD EPYC)."]}